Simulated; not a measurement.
{"compound": "Os(cod)(C7H5F3)", "formula": "C15H17F3Os", "g_per_mol": 444.5, "ligands_with_charges_guessed_from_their_bond_lengths": {"cod": "C1CC=CCCC=C1, bound by 4 C in the start", "C7H5F3": "FC(F)(F)c1ccccc1, bound by 6 C in the start"}, "crystal": "This packing is hypothetical. The start is the measured structure of Ru(cod)(C7H5F3) (at 100 K, Renfrew et al., 2009, doi:10.1021/om900345n; COD 4069666), with its Ru replaced by Os. A real crystal of the compound, if there is one, may pack or join in another way, which would probably make it less volatile. As it's used here, it's in P2_12_12_1 and is made of molecules, with 4 C15H17F3Os in a primitive cell.", "method": "Plane-wave PAW DFT in VASP 6.6.1, at 520 eV, without spin–orbit coupling. rev-vdW-DF2 relaxed the crystal, with its cell and in its starting symmetry unless a mode at Γ proved clearly unstable, and the free molecule. r²SCAN-D4, r²SCAN+rVV10 and, in all but the dearest crystals, PBE0-D4 are single points on those structures. The compound is taken to stay this crystal and to evaporate whole: melting, other crystal forms, the loss of a ligand and decomposition weren't calculated, so a value doesn't show that it can be sublimed. Each molecule is in a cube that keeps it over 9 Å from its images, with a dipole correction. The crystal's k-mesh is 2×2×1 for its energies, in a primitive cell of 8.2×11.0×14.2 Å, and repeats over at least 10.5 Å for its relaxation. PBE0's exact exchange is cut off at 7 Å in both phases. No larger or smaller molecule was tried in the vapour. Its vibrations weren't calculated, so it has no vapour pressure, and the crystal's stability is untested.", "known_errors": ["In a check against measurements, rev-vdW-DF2 met our marks for enthalpies and temperatures, but missed our mark for changes between like compounds. They're mostly halides, carbonyls, cyclopentadienyls and β-diketonates, with no amide or alkoxide. Some vibrations, single points and gases' shapes were redone after its first scores.", "On 69 measured crystals the enthalpy's mean error was 13% in rev-vdW-DF2, 13% in r²SCAN-D4, 19% in r²SCAN+rVV10 and 11% in PBE0-D4, with biases of +8%, +3%, +17% and +3%. Part of that is the measurements', as two of one compound differ by 13% on average, in the 39 that have several. In rev-vdW-DF2 the change between 92 like pairs was off by 14 kJ/mol (81% of its mean size), with the right sign in 40 of the 53 changes of 10 kJ/mol or more.", "On 29, the kelvins at which a measured pressure is reached were off by 8%, 12%, 8% and 12%, in that order of methods, and the pressures by a mean 1.0, 1.6, 1.0 and 1.7 powers of ten. For the 16 metal-organics, hypothetical packings included, log10 of the calculated pressure over the measured one averaged +1.2, +1.9, +0.1 and +2.4, and 9 M(acac)3's entropies of sublimation were 12 to 20% too high, which r²SCAN+rVV10's high enthalpies offset.", "Hypothetical packings were off by 24% in 25 enthalpies and 15% in 6 temperatures, in rev-vdW-DF2. The worst temperature, ZrBr4's, was off by -44%.", "A second DFT program, our DFT code, repeated 44 early crystals' static energies on the same structures. It differed by a mean 1.5% in r²SCAN+rVV10, but was always lower in rev-vdW-DF2: by 4 to 7% for compounds with carbon, and by up to 18% for halides.", "In small crystals, 680 eV (six tested) or finer grids (five) moved the static energies by 0.6% at most. Another 3 Å on the least vacuum and the mesh's least repeat (eleven) moved them by up to 0.3%, or 2% in SbI3. A larger cell for the vibrations moved six crystals' entropies by up to 1.6%, and their lowest optical modes by up to 7%, but in 39 whose first cell had forces of over 0.04 eV/Å it moved the entropy by up to 6%, and in 17 of those a low mode by 10 to 58%. ", "For a random 30 early molecules of over 35 atoms, a longer search of the gas's shapes, from another seed, gained at most 0.6 kJ/mol (0.3% of the static energy). "], "spin": {"net_unpaired_electrons": "0", "about": "No other spin of the crystal's own molecule was calculated."}, "sublimation": [{"change": "Os(cod)(C7H5F3), crystal → Os(cod)(C7H5F3), gas", "static_energy_kJ_per_mol": {"rev-vdW-DF2": 111.2, "r²SCAN-D4": 101.4, "r²SCAN+rVV10": 120.7, "PBE0-D4": 97.2, "range": "23.5 kJ/mol, 22% of their mean size"}, "enthalpy_at_298_K_kJ_per_mol_guessed_as_2RT_less": {"rev-vdW-DF2": 106.3, "r²SCAN-D4": 96.4, "r²SCAN+rVV10": 115.7, "PBE0-D4": 92.2, "range": "23.5 kJ/mol, 23% of their mean size"}}], "parts_of_the_first_static_energy_kJ_per_mol": {"parting_the_rigid_molecules_in_rev-vdW-DF2": 114.3, "their_relaxing_in_the_gas_in_rev-vdW-DF2": -3.1, "the_D4_term_of_r²SCAN-D4": 65.6, "the_D4_term_of_PBE0-D4": 106.1}, "in_rev-vdW-DF2": {"mean_bonds_Å": {"relaxed_crystal": {"Os–C": 2.217}, "gas": {"Os–C": 2.211}}, "crystal": {"density_g_per_cm3": 2.31, "short_contacts_between_molecules_Å": {"C···H": 2.5, "H···H": 2.17, "F···H": 2.5, "Os···C": 4.25}, "space_group": "P2_12_12_1", "hall_symbol": "P 2ac 2ab", "cell_Å_and_degrees": [8.196, 10.98, 14.204, 90.0, 90.0, 90.0], "fractional_sites": "Os 0.0845 0.4060 0.1732; F 0.9773 0.6981 0.0420; F 0.7353 0.6331 0.9993; F 0.9538 0.5406 0.9466; C 0.8895 0.5947 0.0250; C 0.3933 0.3051 0.2739; C 0.4340 0.5071 0.1269; C 0.3955 0.2383 0.1788; C 0.3709 0.4497 0.0353; C 0.2839 0.4170 0.2722; C 0.3004 0.5113 0.2019; C 0.2405 0.2639 0.1218; C 0.2315 0.3614 0.0532; C 0.8707 0.3427 0.2615; C 0.8421 0.3008 0.1682; C 0.8922 0.4710 0.2771; C 0.8534 0.3823 0.0914; C 0.8941 0.5549 0.2017; C 0.8856 0.5101 0.1074; H 0.3469 0.2434 0.3291; H 0.5185 0.3303 0.2963; H 0.5405 0.4568 0.1543; H 0.4774 0.6002 0.1126; H 0.5036 0.2651 0.1371; H 0.4079 0.1393 0.1902; H 0.4715 0.4043 0.9959; H 0.3245 0.5227 0.9889; H 0.2444 0.4462 0.3427; H 0.2699 0.6039 0.2249; H 0.1700 0.1819 0.1038; H 0.1567 0.3437 0.9903; H 0.8667 0.2804 0.3213; H 0.8227 0.2039 0.1543; H 0.9133 0.5036 0.3488; H 0.8442 0.3474 0.0197; H 0.9123 0.6520 0.2157"}, "gas": {"Os(cod)(C7H5F3)": {"search": "The learned potential OrbMol-v2 relaxed 16 shaken starts, with any groups turned, and no other isomer tried. DFT relaxed the shape that it has in the crystal's start, and the potential's lowest. They ended within 0.3 kJ/mol. One ring was then turned halfway to its next atom and it was relaxed again, which gained under 0.3 kJ/mol, if anything.", "ligand_atoms_at_bonding_distance": "Os has 10 C", "dipole_D": 3.13, "structure_Å": "Os -0.053 0.043 -0.514; F 1.228 0.623 2.971; F 2.775 -0.931 2.888; F 0.656 -1.501 2.865; C 1.540 -0.574 2.392; C -2.097 1.841 -1.983; C -2.577 1.128 1.003; C -2.806 0.479 -1.964; C -2.697 -0.403 1.016; C -1.007 1.924 -0.926; C -1.217 1.572 0.460; C -1.875 -0.624 -1.455; C -1.849 -1.043 -0.071; C 1.610 -0.359 -1.967; C 1.286 -1.590 -1.297; C 2.022 0.753 -1.184; C 1.311 -1.672 0.115; C 1.942 0.718 0.230; C 1.541 -0.499 0.899; H -1.618 1.983 -2.966; H -2.818 2.676 -1.868; H -3.385 1.585 0.409; H -2.700 1.519 2.026; H -3.717 0.515 -1.343; H -3.148 0.223 -2.979; H -3.754 -0.729 0.933; H -2.332 -0.784 1.985; H -0.281 2.728 -1.115; H -0.606 2.123 1.187; H -1.678 -1.414 -2.192; H -1.658 -2.112 0.105; H 1.616 -0.309 -3.056; H 0.990 -2.465 -1.878; H 2.262 1.699 -1.674; H 0.999 -2.594 0.609; H 2.155 1.614 0.815"}}}, "run_times": ["r²SCAN single point on a molecule, to choose its spin, in VASP (36 atoms): 63 s on 16 vCPUs (AMD EPYC).", "rev-vdW-DF2 relaxation of a crystal and its cell in VASP (144 atoms): 1,181 s on 16 vCPUs (AMD EPYC).", "single points on a crystal, up to r²SCAN+rVV10, in VASP (144 atoms): 474 s on 16 vCPUs (AMD EPYC).", "single points on a crystal, up to PBE0, in VASP (144 atoms): 1,894 s on 16 vCPUs (AMD EPYC).", "rev-vdW-DF2 single point on a molecule in its crystal's shape, in VASP (36 atoms): 140 s on 16 vCPUs (Intel Xeon).", "a search of a molecule's shapes, with the learned potential OrbMol-v2 (36 atoms): 50 s on 8 vCPUs (Intel Xeon).", "rev-vdW-DF2 relaxation of a molecule in VASP, 3 runs (36 atoms): 1,193 to 2,724 s each on 16 vCPUs (AMD EPYC, Intel Xeon).", "single points on a molecule, up to r²SCAN+rVV10, in VASP (36 atoms): 331 s on 16 vCPUs (AMD EPYC).", "single points on a molecule, up to PBE0, in VASP (36 atoms): 195 s on 16 vCPUs (AMD EPYC)."]}